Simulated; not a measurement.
{"formula": "KPtF6", "space_group": "R-3", "property": "dilute substitutional solute", "of": {"solute": "Bi"}, "method": {"name": "r²SCAN supercell, relaxed in a fixed cell and corrected for its strain", "program": "dft", "known_error": "In pure non-magnetic metals, plain r²SCAN missed 22 measured heats of solution by 0.13 eV on average and up to 0.5, 32 changes of volume by 0.6 Å³ and up to 3.8, with transition metals' the worst, and 18 bindings with a vacancy by 0.07 eV and up to 0.2, and all three heats at saturation were 0.3 to 0.7 eV too high; no compound was checked; no magnet was checked in this functional."}, "notes": ["One atom of Bi took the place of one of K or Pt or F in a ferromagnetic supercell of 64 atoms that repeats every 9.8 Å, and the atoms were relaxed in the fixed cell. Each of three unlike sites was calculated.", "The values leave out spin–orbit coupling.", "The remaining notes are on the crystal's structure and ground state.", "The ground state's two gaps alone don't show whether spin–orbit coupling has inverted the bands.", "Without a U, r²SCAN can turn an insulating oxide or halide with moments into a metal.", "The magnetic orders were compared without spin–orbit coupling, which is strong on Pt, and can change which is lowest.", "r²SCAN can give a metal moments that are too large, or that the real one lacks, and can choose the wrong order."], "caution": "Some of these results are doubtful; see the notes after them.", "values": {"heat_of_solution_from_its_element_eV": null, "heat_of_solution_at_saturation_eV": null, "change_of_volume_Å3_per_solute_atom": null}, "structure": {"cell": {"a": 7.391, "c": 7.287}, "sites": [["K", "3a", 0, 0, 0], ["Pt", "3b", 0, 0, 0.5], ["F", "18f", 0.0599, 0.2301, 0.6545]], "relaxed_in": "r²SCAN", "starting_structure": "a calculated one from the Materials Cloud three-dimensional crystals database, as copied in the data set Massive Atomic Diversity"}, "ground_state": {"method": "r²SCAN", "program": "dft", "energy_above_hull_meV_per_atom": 0, "magnetic_order": "ferromagnetic", "kind_of_order_is_decided_in_this_method": false}, "notes_on_the_results": {"notes": ["With the Bi on K, a check fails. One K lies 7.3 Å away, about as far as the supercell reaches, yet its bond to one F, which is 5.0 Å from the defect, goes from 2.95 to 3.28 Å. So the distortion may be that of the defect and its copies together, and a lone one's may differ. So the numbers below are only as calculated, and none counts as a value.", "Its heat of solution on K is −7.77 eV, counted from rhombohedral Bi (space group R-3m), so dissolving it gives off heat. By these energies the host can't form from its gas at 1000 K and 1 bar, so that is in the growth that needs the least of it, with a chemical potential, counted from the element at 0 K, of −6.37 eV for K, in equilibrium with solid PtF₄ from the Materials Project and solid KPtF₅ (structure by analogy). The heat would be −7.36 eV on Pt and −4.30 eV on F. So those differences needn't be site preferences. The Bi prefers the site of K to that of Pt by 0.78 eV where the host is grown poorest in K or F, and the site of K to that of Pt by 0.03 eV where it is poorest in Pt. At saturation the heat on K is 0.43 eV, with chemical potentials, counted from the elements at 0 K, of −7.82 eV for Bi and −5.99 eV for K, in equilibrium with solid BiPtF₇ (structure by analogy) and solid KPtF₅ (structure by analogy). That heat depends on how stable solid BiPtF₇ and solid KPtF₅ really are, for which only a predicted structure was used. The higher the heat at saturation, the less dissolves.", "With the Bi on K, relaxing moves the nearest atoms: 12 F by between 0.53 Å inwards and 0.06 Å outwards. The Bi ends 0.54 Å off the site, and as nearest neighbours has 7 F at 2.26 to 2.56 Å. By the cell's stress and the host's bulk modulus, each atom of Bi would shrink the crystal by 2.1 Å³, or 15% of a mean atom's volume. The Bi has next to no moment. It changes the crystal's net moment by −2.01 μB.", "On Pt the Bi would change the volume by +2.1 Å³, and has 6 F at 2.00 Å.", "With the Bi on F, a check fails. Of the 27 atoms over 5.0 Å away, it moves 10 by more than the 0.5 Å that is allowed. The largest such move is F's 1.84 Å, so the supercell may be too small for it, or the crystal unstable. That bears only on a much dearer site's figure.", "No site between the atoms was calculated. Each cell was relaxed again after the Bi had been pushed 0.3 Å off its place, so that no symmetry could hold it. That lowered the cell's energy by 0.23 eV for the lone Bi on K, and the results above are for that form. A lower form may still have been missed. Zero-point motion and the entropy of vibrations are left out.", "The remaining notes are on the crystal's structure and ground state.", "The magnetic order is undecided, since the lowest states are too close to rank with confidence.", "The Pt ions lie on a symmetry axis and, by a rough count from the net moment, may have their d level partly filled. Uniform strains that split it led to no clearly lower state, but no run started from a Jahn–Teller distortion that alternates from ion to ion. So r²SCAN could have missed a gap that needs such a distortion, or an order of the orbitals or charges."]}, "run_times": {"this_property": ["Choice of a supercell: 3 s on 16 vCPUs (AMD EPYC).", "r²SCAN single point, 7 runs (spin-polarised): from 9 s (8 atoms, 1,280 k-points) to 21 min (64 atoms, 160 k-points) on 16 vCPUs, summing to 35 min.", "r²SCAN relaxation in a fixed cell, 10 runs (64 atoms, 3×3×3 k-mesh, spin-polarised): from 78 s (6 steps) to 14 min (22 steps) on 16 vCPUs, summing to 55 min.", "Together these used 24 vCPU-hours.", "Its runs, timed or not, include those on the perfect crystal, but not any shared ones behind its elements' energies and its competing phases."]}}